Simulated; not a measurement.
{"material": "GaN with Sc on 41.7% of the cation sites, with the dopants filling adjacent basal planes in turn, stress-free", "series": ["GaN with 20 Sc on cation sites, in a cell of 48 formula units, stress-free: the dopants' arrangement changes", "GaN with n Sc on cation sites, in a cell of 48 formula units, with the dopants filling adjacent basal planes in turn, stress-free: the number n changes"], "method": "Plane-wave PAW DFT in our DFT code, with static nuclei, in a neutral periodic cell of 48 formula units, Ga28Sc20N48. Structures were searched with the learned potential PET-MAD, which also proposed the steps, and relaxed on r²SCAN+rVV10's forces at the k-point (¼, ¼, ¼). Values in r²SCAN, PBEsol and LDA are each relaxed again in that functional, on its own lattice, and HSE06's are single points on the r²SCAN+rVV10 structures. Energies, gaps and charges are taken on four k-points that include Γ, after a search for lower electronic states, which also tries spin in the main method, and in the others if the gap is narrow. A gap is between the last filled and the first empty level there, a defect's included. The smooth cutoff is centred at 570 eV, or 510 eV in HSE06. The cell's size and c/a are free, and it keeps its hexagonal or cubic shape. Coordinations are Hoppe's effective ones, with their weighted bond lengths. The layered structure is the wurtzite's own cell, relaxed with each column's mean buckling held at zero, so it needn't be a minimum. Rock salt and zinc blende have a quasi-random arrangement of their own. Two cells' levels are lined up by the mean electrostatic potential at their N atoms. There is no vibrational, surface or interface energy.", "known_errors": ["The checks against measurements give mean differences, for r²SCAN+rVV10 unless another method is named. Our marks were set beforehand. A value's is in brackets, and changes between compositions or stresses have to be within 50% of their size, with 80% going the right way.", "The lattice constant a, against AlScN and GaScN films: 0.8% off on 13 values (mark 1%); the changes are 31% off; 9 of 9 go the right way. This met our marks.", "The ratio c/a, against AlScN, AlBN, GaScN and ZnMgO films: 0.9% off on 20 values (mark 1.5%); the changes are 33% off; 12 of 12 go the right way. This met our marks.", "The HSE06 gap, against AlScN, AlBN, AlYN and ZnMgO films: 12% off on 13 values (mark 10%); the changes are 39% off; 7 of 8 go the right way. This missed our marks.", "The dopant's share past which rock salt is lower than wurtzite, against where it first appears in films: 33% off on 4 values (mark 25%). This missed our marks. It's 49% against 35 to 40% in AlScN, 37% against 58% in ZnMgO, and 19% against 30% in AlCrN.", "Other dopants weren't checked, nor the effects of vacancies or strain.", "VASP's r²SCAN+rVV10 differs by 1% on 7 energies (of 339 meV per formula unit on average).", "In undoped crystals, on 33 energies (of 350 meV per formula unit on average), the differences from the RPA are 3% for r²SCAN+rVV10, 5% for r²SCAN, 9% for PBEsol, 6% for LDA and 4% for HSE06.", "A doped cell's stress-free phases are searched twice, the second time harder. So a lower form may remain.", "Another quasi-random arrangement of the dopants changed 36 energies between phases by 5% on average, and 27 meV per formula unit at most."], "energy_over_the_wurtzite_phase_meV_per_formula_unit": {"layered hexagonal (held flat)": {"r²SCAN+rVV10": 146.3, "r²SCAN": 160.5, "PBEsol": 133.0, "LDA": 128.4, "HSE06": 159.5, "methods_agree_on_the_sign": "yes"}, "rock salt": {"r²SCAN+rVV10": 207.5, "r²SCAN": 265.3, "PBEsol": 198.9, "LDA": 181.7, "HSE06": 270.5, "methods_agree_on_the_sign": "yes"}, "zinc blende": {"r²SCAN+rVV10": 45.1, "r²SCAN": 45.2, "PBEsol": 49.9, "LDA": 50.0, "HSE06": 50.9, "methods_agree_on_the_sign": "yes"}}, "lowest_of_these": {"r²SCAN+rVV10": "wurtzite", "r²SCAN": "wurtzite", "PBEsol": "wurtzite", "LDA": "wurtzite", "HSE06": "wurtzite"}, "changes": {"from": "GaN with Sc on 41.7% of the cation sites, stress-free", "the wurtzite phase's own energy, in meV per formula unit": {"r²SCAN+rVV10": 28.0, "r²SCAN": 26.7, "PBEsol": 18.4, "LDA": 19.7, "HSE06": 26.0, "methods_agree_on_the_sign": "yes"}, "the layered hexagonal (held flat) phase's energy over the wurtzite phase's, in meV per formula unit": {"r²SCAN+rVV10": 11.1, "r²SCAN": 12.9, "PBEsol": 14.0, "LDA": 14.1, "HSE06": 14.0, "methods_agree_on_the_sign": "yes"}, "the rock salt phase's energy over the wurtzite phase's, in meV per formula unit": {"r²SCAN+rVV10": -28.0, "r²SCAN": -26.7, "PBEsol": -18.4, "LDA": -19.7, "HSE06": -26.1, "methods_agree_on_the_sign": "yes"}, "the zinc blende phase's energy over the wurtzite phase's, in meV per formula unit": {"r²SCAN+rVV10": -27.9, "r²SCAN": -26.7, "PBEsol": -18.4, "LDA": -19.7, "HSE06": -26.0, "methods_agree_on_the_sign": "yes"}, "the wurtzite phase's gap, in eV": {"r²SCAN+rVV10": -0.16, "r²SCAN": -0.19, "PBEsol": -0.16, "LDA": -0.13, "HSE06": -0.17, "methods_agree_on_the_sign": "yes"}, "the wurtzite phase's last filled and first empty levels, in eV": {"HSE06": [0.01, -0.16]}}, "phases": {"wurtzite": {"search": "PET-MAD relaxed 51 starts, of which 51 kept this phase, and r²SCAN+rVV10 refined 2.", "r²SCAN+rVV10": {"a_A": 3.307, "c_A": 5.296, "c_over_a": 1.601, "mean_u": 0.3816, "least_and_most_buckling_of_a_column_A": [0.6, 0.69], "volume_per_cation_site_A3": 25.08, "by_element": {"Sc": {"coordination": 4.0, "bond_A": 2.057, "bader_charge_e": 1.86}, "Ga": {"coordination": 4.0, "bond_A": 1.979, "bader_charge_e": 1.64}, "N": {"coordination": 3.9, "bond_A": 2.008, "bader_charge_e": -1.73}}}, "r²SCAN": {"a_A": 3.314, "c_A": 5.309}, "PBEsol": {"a_A": 3.306, "c_A": 5.292}, "LDA": {"a_A": 3.275, "c_A": 5.248}, "gap_eV": {"r²SCAN+rVV10": 2.86, "r²SCAN": 2.85, "PBEsol": 2.42, "LDA": 2.63, "HSE06": 3.65}}, "layered hexagonal (held flat)": {"r²SCAN+rVV10": {"a_A": 3.528, "c_A": 4.413, "c_over_a": 1.251, "mean_u": 0.5, "least_and_most_buckling_of_a_column_A": [0.0, 0.0], "volume_per_cation_site_A3": 23.78, "by_element": {"Sc": {"coordination": 4.6, "bond_A": 2.105, "bader_charge_e": 1.89}, "Ga": {"coordination": 4.7, "bond_A": 2.059, "bader_charge_e": 1.67}, "N": {"coordination": 4.7, "bond_A": 2.078, "bader_charge_e": -1.76}}}, "r²SCAN": {"a_A": 3.535, "c_A": 4.424}, "PBEsol": {"a_A": 3.527, "c_A": 4.406}, "LDA": {"a_A": 3.497, "c_A": 4.361}, "gap_eV": {"r²SCAN+rVV10": 2.29, "r²SCAN": 2.28, "PBEsol": 1.87, "LDA": 2.09, "HSE06": 3.04}, "last_filled_and_first_empty_levels'_shifts_from_the_wurtzite_phase_eV": {"HSE06": [0.65, 0.04]}}, "rock salt": {"search": "PET-MAD relaxed 51 starts, of which 51 kept this phase, and r²SCAN+rVV10 refined 2.", "r²SCAN+rVV10": {"a_A": 4.34, "volume_per_cation_site_A3": 20.43, "by_element": {"Ga": {"coordination": 5.9, "bond_A": 2.143, "bader_charge_e": 1.69}, "Sc": {"coordination": 6.0, "bond_A": 2.199, "bader_charge_e": 1.92}, "N": {"coordination": 5.9, "bond_A": 2.164, "bader_charge_e": -1.78}}}, "r²SCAN": {"a_A": 4.349}, "PBEsol": {"a_A": 4.337}, "LDA": {"a_A": 4.299}, "gap_eV": {"r²SCAN+rVV10": 1.96, "r²SCAN": 1.98, "PBEsol": 1.53, "LDA": 1.48, "HSE06": 2.73}, "last_filled_and_first_empty_levels'_shifts_from_the_wurtzite_phase_eV": {"HSE06": [0.72, -0.2]}}, "zinc blende": {"search": "PET-MAD relaxed 51 starts, of which 51 kept this phase, and r²SCAN+rVV10 refined 2.", "r²SCAN+rVV10": {"a_A": 4.646, "volume_per_cation_site_A3": 25.07, "by_element": {"Ga": {"coordination": 4.0, "bond_A": 1.967, "bader_charge_e": 1.61}, "Sc": {"coordination": 4.0, "bond_A": 2.078, "bader_charge_e": 1.88}, "N": {"coordination": 3.9, "bond_A": 2.005, "bader_charge_e": -1.72}}}, "r²SCAN": {"a_A": 4.656}, "PBEsol": {"a_A": 4.644}, "LDA": {"a_A": 4.601}, "gap_eV": {"r²SCAN+rVV10": 3.04, "r²SCAN": 3.05, "PBEsol": 2.59, "LDA": 2.74, "HSE06": 3.88}, "last_filled_and_first_empty_levels'_shifts_from_the_wurtzite_phase_eV": {"HSE06": [-0.21, 0.02]}}}, "r²SCAN+rVV10_structure_of_the_wurtzite_phase": {"cell_A": [[9.922, 0.0, 0.0], [0.0, 11.457, 0.0], [0.0, 0.0, 10.592]], "fractional_positions": {"Sc": "0.9981 0.9982 0.9920; 0.1664 0.2498 0.9889; 0.9971 0.1647 0.2551; 0.1667 0.4181 0.2549; 0.9992 0.5025 0.9925; 0.1658 0.7484 0.9924; 0.1654 0.9135 0.2553; 0.3356 0.9991 0.9925; 0.5007 0.2514 0.9931; 0.3350 0.1673 0.2561; 0.3353 0.4992 0.9929; 0.5003 0.7517 0.9916; 0.3348 0.6666 0.2568; 0.6671 0.9974 0.9964; 0.8327 0.2501 0.9886; 0.6667 0.1650 0.2566; 0.8298 0.4192 0.2556; 0.6647 0.5006 0.9928; 0.8352 0.7509 0.9966; 0.6663 0.6708 0.2576", "Ga": "0.9997 0.9994 0.5063; 0.1665 0.2500 0.5092; 0.9998 0.1656 0.7453; 0.1665 0.4177 0.7455; 0.9994 0.6687 0.2567; 0.0000 0.5006 0.5060; 0.1664 0.7495 0.5066; 0.9992 0.6675 0.7445; 0.1669 0.9163 0.7454; 0.5005 0.4171 0.2557; 0.3339 0.9996 0.5060; 0.5004 0.2505 0.5062; 0.3342 0.1664 0.7452; 0.5002 0.4166 0.7447; 0.5020 0.9164 0.2565; 0.3340 0.4995 0.5060; 0.5001 0.7508 0.5072; 0.3336 0.6664 0.7448; 0.5010 0.9171 0.7446; 0.6672 0.9991 0.5031; 0.8334 0.2502 0.5097; 0.6659 0.1651 0.7452; 0.8330 0.4177 0.7452; 0.8329 0.9140 0.2570; 0.6660 0.5002 0.5064; 0.8344 0.7503 0.5035; 0.6676 0.6674 0.7449; 0.8325 0.9158 0.7444", "N": "0.9918 0.9949 0.1916; 0.1652 0.2488 0.1877; 0.9997 0.1668 0.4553; 0.1666 0.4163 0.4540; 0.9996 0.9990 0.6915; 0.1667 0.2501 0.6944; 0.9996 0.1648 0.9282; 0.1663 0.4184 0.9292; 0.9978 0.5090 0.1923; 0.1610 0.7441 0.1918; 0.0006 0.6667 0.4456; 0.1667 0.9164 0.4539; 0.9999 0.5010 0.6912; 0.1664 0.7496 0.6916; 0.9986 0.6681 0.9258; 0.1673 0.9161 0.9295; 0.3411 0.9964 0.1926; 0.5015 0.2567 0.1929; 0.3330 0.1669 0.4550; 0.5002 0.4166 0.4453; 0.3340 0.9996 0.6913; 0.5005 0.2503 0.6911; 0.3349 0.1663 0.9288; 0.5004 0.4165 0.9256; 0.3409 0.4969 0.1925; 0.4995 0.7582 0.1908; 0.3337 0.6667 0.4553; 0.4998 0.9165 0.4455; 0.3340 0.4996 0.6910; 0.5003 0.7507 0.6920; 0.3339 0.6662 0.9284; 0.5017 0.9174 0.9258; 0.6678 0.9911 0.1979; 0.8319 0.2511 0.1870; 0.6674 0.1671 0.4547; 0.8331 0.4165 0.4548; 0.6670 0.9991 0.6882; 0.8330 0.2500 0.6948; 0.6652 0.1637 0.9293; 0.8326 0.4184 0.9287; 0.6578 0.5010 0.1924; 0.8408 0.7529 0.1979; 0.6662 0.6670 0.4551; 0.8339 0.9165 0.4453; 0.6660 0.5003 0.6913; 0.8339 0.7503 0.6883; 0.6686 0.6680 0.9292; 0.8318 0.9154 0.9261"}}, "run_times": ["one phase's search with PET-MAD, and its r²SCAN+rVV10 relaxations in our DFT code, 2 runs (96 atoms): 111 to 156 s each on 8 vCPUs (AMD EPYC).", "one phase's search with PET-MAD, and its r²SCAN+rVV10 relaxations in our DFT code, 4 runs (96 atoms): 123 to 211 s each on 4 vCPUs (AMD EPYC).", "one route's r²SCAN+rVV10 relaxations and elastic bands in our DFT code, with starts and steps from PET-MAD (96 atoms): 2,210 s on 8 vCPUs (Intel Xeon).", "r²SCAN+rVV10 single points in our DFT code, with a search for lower electronic states and Bader charges (96 atoms): 1,437 s on 8 vCPUs (Intel Xeon).", "the phases, bands and saddle relaxed again in r²SCAN, in our DFT code, with steps from PET-MAD (96 atoms): 536 s on 8 vCPUs (AMD EPYC).", "r²SCAN single points in our DFT code, with a search for lower electronic states (96 atoms): 645 s on 8 vCPUs (Intel Xeon).", "the phases, bands and saddle relaxed again in PBEsol, in our DFT code, with steps from PET-MAD (96 atoms): 691 s on 8 vCPUs (Intel Xeon).", "PBEsol single points in our DFT code, with a search for lower electronic states (96 atoms): 116 s on 8 vCPUs (Intel Xeon).", "the phases, bands and saddle relaxed again in LDA, in our DFT code, with steps from PET-MAD (96 atoms): 626 s on 8 vCPUs (Intel Xeon).", "LDA single points in our DFT code, with a search for lower electronic states (96 atoms): 108 s on 8 vCPUs (Intel Xeon).", "HSE06 single points in our DFT code, with a search for lower electronic states (96 atoms): 4,038 s on 16 vCPUs (Intel Xeon)."]}